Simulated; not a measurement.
{"formula": "Ta2Fe5SiB2", "space_group": "P4/mbm", "property": "magnetic ground state among collinear orders", "method": {"name": "r²SCAN", "program": "dft", "known_error": "On metals of V to Ni other than oxides and halides in our tests, it told rightly whether a magnet has a net moment or is an antiferromagnet in 82 of 96, made strong magnets' net moments 14% too large on average, and gave moments to 13 of 22 that have no magnetic order. Its competing phases and elements may have used any of our builds. Put on one zero, their energies agreed within 0.13 meV per atom in nine of ten, but about one magnetic run in fifty ended in another state."}, "notes": ["The values leave out spin–orbit coupling.", "r²SCAN puts the magnetic metals Cr, Fe and Co too low in energy beside many of their compounds, so one that has been made can seem unstable, most of all where that element is among its competing phases."], "values": {"magnetic_order": "none", "kind_of_order_is_decided_in_this_method": true, "net_moment_μB_per_formula_unit": 0.0}, "structure": {"cell": {"a": 8.575, "c": 2.848}, "sites": [["Ta", "4g", 0.1764, 0.6764, 0], ["Fe", "2c", 0, 0.5, 0.5], ["Fe", "8j", 0.0673, 0.2146, 0.5], ["Si", "2a", 0, 0, 0], ["B", "4g", 0.3778, 0.8778, 0]], "relaxed_in": "r²SCAN", "starting_structure": "a calculated one from the Alexandria database"}, "ground_state": {"method": "r²SCAN", "program": "dft", "energy_above_hull_meV_per_atom": 96}, "notes_on_the_results": {"notes": ["No lower state came from starting with parallel or opposed spins. The first, coarse run had moments, which died in the relaxation."]}}